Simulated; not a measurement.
{"formula": "Sc5Ge3", "space_group": "P6_3/mcm", "property": "relaxed structure and ground state", "method": {"name": "revPBE+D3", "program": "dft", "in_general": "The crystal is relaxed with density functional theory in a plane-wave PAW code, using revPBE+D3, with spin. That is revPBE, a GGA functional, with the D3(BJ) correction for dispersion forces. DFT starts from a learned potential's guess (PET-MAD or PET-OMat) where that lies near the starting structure, and from the starting structure too where the guess goes far. A few collinear magnetic orders are tried wherever a moment survives, and the relaxation keeps the starting symmetry unless such an order lowers it. All this is at 0 K, for perfectly ordered crystals, without zero-point energy, spin–orbit coupling or a Hubbard U."}, "structure": {"cell": {"a": 7.844, "c": 5.757}, "sites": [["Sc", "4d", "1/3", "2/3", 0], ["Sc", "6g", 0.2391, 0, 0.25], ["Ge", "6g", 0.6054, 0, 0.25]], "relaxed_in": "revPBE+D3", "starting_structure": "a calculated one from the Materials Project", "before_relaxation": {"space_group": "P6_3/mcm", "cell": {"a": 7.943, "c": 5.912}, "sites": [["Sc", "4d", "1/3", "2/3", 0], ["Sc", "6g", 0.2408, 0, 0.25], ["Ge", "6g", 0.6067, 0, 0.25]]}}, "values": {"volume_Å3_per_atom": 19.17, "density_g_per_cm3": 4.79, "formation_energy_eV_per_atom": -0.95, "band_gap_eV": 0.0, "magnetic_order": "none"}, "notes_on_the_results": {"notes": ["Relaxed Sc₅Ge₃: space group P6_3/mcm, 16 atoms in the primitive cell, 19.17 Å³ per atom, 4.79 g/cm³", "Neighbours: Sc1 has 6 Ge at 2.81 Å and 8 Sc (2 at 2.88 and 6 at 3.37 Å). Sc2 has 5 Ge (2 at 2.70, 1 at 2.87 and 2 at 3.13 Å) and 10 Sc (2 at 3.25, 4 at 3.37 and 4 at 3.44 Å). Ge has 9 Sc at 2.70 to 3.13 Å. The shortest Ge–Ge distance is 3.32 Å.", "Formation energy: −0.950 eV per atom, from hcp Sc (space group P6_3/mmc) and Ge (space group Fd-3m).", "Magnetism: no moments. No lower state came from starting with parallel or opposed spins.", "Band gap (revPBE+D3): none, so it is a metal. The density of states at the Fermi level, averaged over about 0.1 eV, is 0.56 per eV per atom."]}, "run_times": {"this_calculation": ["revPBE+D3 single point, 11 runs (16 atoms): from 20 s (150 k-points, light settings) to 2.0 min (150 k-points, spin-polarised, light settings) on 4 vCPUs (Intel Xeon), summing to 9.8 min.", "revPBE+D3 single point (16 atoms, 150 k-points, spin-polarised, light settings): 17 s on 16 vCPUs (AMD EPYC).", "revPBE+D3 relaxation (16 atoms, 175 k-points, 6 steps): 7 s on 16 vCPUs (AMD EPYC).", "revPBE+D3 single point with band energies (16 atoms, 175 k-points, bands at 96 k-points): 13 s on 16 vCPUs (AMD EPYC).", "s-dftd3, D3 dispersion energies at several volumes (16 atoms): 1 s on 4 vCPUs (Intel Xeon).", "Together these used 49 vCPU-minutes."]}}